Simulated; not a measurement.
{"formula": "Zr2V3Ru", "space_group": "R-3m", "property": "Mössbauer parameters", "of": {"nucleus": "99Ru"}, "method": {"name": "r²SCAN", "program": "dft", "known_error": "In our tests its isomer shifts missed 11 measured ones by 0.06 mm/s on average, of a range of 1.9."}, "notes": ["The parameters are for atoms at rest. Velocities are for the γ ray of 89.4 keV. The coupling is eQVzz, for the excited level's tabulated quadrupole moment Q of +231 mb (Stone, IAEA, INDC(NDS)-0833, 2021).", "The hyperfine field rests on the calculated magnetic order, leaves out its orbital and dipolar parts, which can be as large, and isn't given as a value. In our tests on two oxides, with parallel spins, it was 0.9 and 2.9 times the measured one.", "The isomer shift is against Ru metal, from the density at the nucleus by a straight line that is fitted to the measured shifts of 11 sites. Four of those are complex ions, which we calculated in salts of our own choice. We haven't compared this nucleus's calculated couplings with measured ones.", "The gradients are those of the magnetic state, whose order, uneven filling of the orbitals or slight distortion can give a site a gradient or an asymmetry that the structure's symmetry forbids."], "caution": "The crystal's structure or ground state is in some doubt; see the notes after the results.", "structure": {"cell": {"a": 5.255, "c": 12.409}, "sites": [["Zr", "6c", 0, 0, 0.3746], ["V", "9d", 0.5, 0, 0.5], ["Ru", "3a", 0, 0, 0]], "relaxed_in": "r²SCAN", "starting_structure": "a calculated one from the Alexandria database"}, "values": {"sites": {"Ru": {"isomer_shift_mm_per_s": 0.34, "quadrupole_coupling_mm_per_s": 0.44, "Vzz_1e21_V_per_m2": 5.64, "asymmetry": 0.03, "Vzz_axis": "along c", "contact_hyperfine_field_T": null}}}, "ground_state": {"method": "r²SCAN", "program": "dft", "energy_above_hull_meV_per_atom": 0, "magnetic_order": "ferrimagnetic", "kind_of_order_is_decided_in_this_method": false}, "notes_on_the_results": {"notes": ["At Ru the calculation gives a contact hyperfine field of size 0.2 T.", "By Löwdin's projections, Ru's d orbitals hold 7.36 electrons, and dxy + dx²−y² − (dxz + dyz)/2 − dz² is −0.01, with z along the axis of Vzz. These counts move charge from anions to cations, so they compare only between sites with like neighbours, and to about 0.03 electron. A positive imbalance makes Vzz more positive, but uneven p orbitals, which aren't counted, often outweigh it.", "The remaining notes are on the crystal's structure and ground state.", "The magnetic order is undecided, since the lowest states are too close to rank with confidence. DFT often gives a metal weak moments that the real one lacks, so this one's may not be real."]}, "run_times": {"this_property": ["r²SCAN single point with electric field gradients, 2 runs (6 atoms, spin-polarised): 1.7 min (1,872 k-points) and 2.9 min (16×16×16 k-mesh) on 16 vCPUs (Intel Xeon).", "r²SCAN single point (6 atoms, 1,024 k-points, spin-polarised): 72 s on 16 vCPUs (Intel Xeon).", "Together these used 92 vCPU-minutes."]}}